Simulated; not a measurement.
{"fragment": "SiFI", "formula": "SiFI", "face": "CoSi(100)", "about": "Part of a network of reactions for the thermal atomic layer deposition of CoSi on itself. The slab was cut from the crystal at rev-vdW-DF2's lattice (a = 4.419 Å), and is 7.5 Å thick, with its lowest 50% of atoms held and Co and Si outermost. In rev-vdW-DF2 it had the lowest surface energy, by only 1 to 3%, of 29 endings of 6 low-index faces that aren't polar, each in its smallest cell, at chemical potentials midway between those of the film's equilibria with its two neighbouring solids. In rev-vdW-DF2's tests of this slab with Cl, CO and an adatom, a finer k-mesh than the energies' moved an energy of adsorption by up to 0.008 eV (0.5%), a wider cell (where the site was the same) by 0.005 eV (0.3%), and more held layers by 0.01 eV (0.7%), where the percentages are of those energies' mean size. The clean slab has no moment in rev-vdW-DF2, but r²SCAN+rVV10 has a magnetic state that is 20 meV an atom lower, which isn't used.", "method": "Plane-wave PAW DFT. rev-vdW-DF2 made the structures and vibrations, from starts that learned potentials proposed, and r²SCAN+rVV10, optB88-vdW and RPBE are single points on those structures. optB88-vdW is close kin to rev-vdW-DF2, so their agreement shows little, and RPBE has no dispersion, so it binds large fragments too weakly. A star marks what is adsorbed. Each fragment is alone in its cell on a clean face, where a film that grows is crowded and rough. Energies are electronic, with no zero-point energy unless they say so. The slab is Co48Si48, with its lowest 48 atoms held, in a cell of 1.17 nm² by 25 Å, with a dipole correction. Its k-mesh is 2×2 shifted for structures and 3×3 for energies, which are extrapolated from a Gaussian smearing of 0.2 eV. Each energy had a search for lower electronic states. rev-vdW-DF2's also tested for a magnet, and the other methods have spin only where it found one. Free molecules and solids were relaxed in rev-vdW-DF2 too, in cells and meshes of their own, and each method has one cutoff for them and the slab. Atoms count as bonded within 1.22 times the sum of their covalent radii plus 0.1 Å, and hollows of different stacking aren't told apart. Wavenumbers are with the slab held still, so by the reduced mass the stretch of a bond to one of its atoms is too low, by up to about half where that atom is much the lighter.", "search": "The learned potential PET-MAD relaxed 112 starts, which were made by docking it at random sites. It then tried 64 changes to the lowest. Another learned potential relaxed 144 more starts. DFT relaxed 5 of the proposed structures.", "known_errors": ["Against 9 binding energies of H, O and small molecules on Ru, Rh and Ir, derived from measurements, the mean absolute error was 0.33 eV (29% of the mean size) in rev-vdW-DF2, 0.49 (43%) in r²SCAN+rVV10, 0.33 (29%) in optB88-vdW and 0.29 (25%) in RPBE. In rev-vdW-DF2, all of them were too strong. RPBE's error is mostly that of NH₃ and two alkanes, which it binds too weakly or not at all. In rev-vdW-DF2, 7 differences between them of over 0.2 eV (0.61 on average) were 25% off, and 100% had the right sign. So rev-vdW-DF2 missed our pass mark (0.2 eV and 25%, with differences under 50% off and 85% right in sign). Trends between faces are barely tested. No measured case had a halogen, a precursor or a large ligand, or was on Mo or a compound.", "A random 75 early fragments were searched again, about three times as hard and from another seed. In rev-vdW-DF2 that found a state over 0.1 eV lower (3% of a mean formation energy) in 6 of them, by at most 0.8 eV. The larger ones among them had had about 50 to 65 starts on PET-MAD, where later ones have 112."], "first_starts_that_became_something_else_on_PET-MAD": {"SiF* + I*": 11, "SiI* + F*": 1}, "formation_energy_eV": {"reaction": "HF(g) + SiH4(g) + HI(g) → SiFI* + 3 H2(g)", "rev-vdW-DF2": -3.35, "r²SCAN+rVV10": -3.57, "optB88-vdW": -3.28, "RPBE": -2.39, "range": "1.18 eV, 37% of their mean size (0.29 eV without RPBE)", "signs": "agree"}, "in_rev-vdW-DF2": {"bonded": "Si to 2 Co and 2 Si; I to 1 Co and 1 Si", "bonds_to_the_slab_Å": {"Si2–Co(s)": [2.21, 2.34], "Si2–Si(s)": [2.65, 2.83], "I3–Co(s)": [2.61], "I3–Si(s)": [3.11]}, "own_bonds_Å": {"F1–Si2": 1.62, "Si2–I3": 2.77}, "bader_charge_e": 0.03, "bader_charges_e": {"F1": -0.87, "Si2": 1.18, "I3": -0.28}, "work_function_eV": {"clean": 4.79, "with_it": 5.0}, "d_band_centre_of_the_bonded_atoms_when_clean_eV": -1.15, "largest_move_of_a_slab_atom_Å": 0.16, "wavenumbers_cm-1": "38 67 92 103 156 185 206 285 803", "poses_and_their_eV_above_it_on_the_structures_mesh": [["Si to 2 Co and 2 Si; I to 1 Co and 1 Si", 0.0], ["Si to 2 Co and 2 Si; I to 1 Co and 1 Si", 0.04], ["Si to 2 Co and 2 Si; I to 1 Co", 0.08], ["Si to 1 Co and 1 Si; I to 1 Co", 0.13], ["Si to 1 Co and 1 Si; I to 1 Co", 0.21]], "structure_Å": "F1 0.00 0.00 2.69; Si2 -0.47 0.88 1.41; I3 0.57 3.23 2.45; Co(s) 0.34 0.44 -0.74; Si(s) -0.75 2.66 -0.78; Si(s) -1.28 -1.21 -0.01; Co(s) -2.16 1.00 -0.01; Si(s) 1.96 1.96 -0.02; Co(s) 0.87 4.07 0.00"}, "run_times": ["a search for a fragment's poses with the learned potential PET-MAD (99 atoms): 637 s on 16 vCPUs (Intel Xeon).", "relaxations with a learned potential, and not DFT (99 atoms): 21 s on one shared H100.", "rev-vdW-DF2 relaxation of a slab, 6 runs (96 to 99 atoms): 26 to 427 s each on 16 vCPUs (AMD EPYC, Intel Xeon).", "rev-vdW-DF2 single point on a slab, with a search for lower electronic states, 3 runs (96 to 99 atoms): 18 to 515 s each on 16 vCPUs (AMD EPYC).", "r²SCAN+rVV10 single point on a slab, with a search for lower electronic states, 2 runs (96 to 99 atoms): 159 to 173 s each on 16 vCPUs (AMD EPYC).", "optB88-vdW single point on a slab, with a search for lower electronic states, 2 runs (96 to 99 atoms): 42 to 202 s each on 16 vCPUs (AMD EPYC, Intel Xeon).", "RPBE single point on a slab, with a search for lower electronic states, 2 runs (96 to 99 atoms): 36 to 50 s each on 16 vCPUs (AMD EPYC).", "rev-vdW-DF2 force constants of an adsorbate by finite differences in the DFT code (99 atoms): 491 s on 16 vCPUs (Intel Xeon)."]}